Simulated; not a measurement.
{"step": "Ni(dmap)2* → Ni(dmap)* + dmap*", "abbreviations": {"dmap": "1-dimethylamino-2-propoxide, C5H12NO"}, "face": "δ-Ni₂Si(100)", "about": "Part of a network of reactions for the thermal atomic layer deposition of Ni2Si on itself. The slab was cut from the crystal at rev-vdW-DF2's lattice (a = 5.016, b = 3.715, c = 7.040 Å), and is 6.9 Å thick, with its lowest 44% of atoms held and Ni outermost. In rev-vdW-DF2 it had the lowest surface energy, by only 1 to 3%, of 57 endings of 9 low-index faces that aren't polar, each in its smallest cell, at chemical potentials midway between those of the film's equilibria with its two neighbouring solids. In rev-vdW-DF2's tests of this slab with Cl, CO and an adatom, a finer k-mesh than the energies' moved an energy of adsorption by up to 0.007 eV (0.5%), a wider cell (where the site was the same) by 0.009 eV (0.7%), and more held layers by 0.07 eV (5.0%), where the percentages are of those energies' mean size. The film is taken to be this form of the crystal, though it may grow in another, or be amorphous.", "method": "Plane-wave PAW DFT in our DFT code. rev-vdW-DF2 made the structures and vibrations, from starts that learned potentials proposed, and r²SCAN+rVV10, optB88-vdW and RPBE are single points on those structures. optB88-vdW is close kin to rev-vdW-DF2, so their agreement shows little, and RPBE has no dispersion, so it binds large fragments too weakly. A star marks what is adsorbed. Each fragment is alone in its cell on a clean face, where a film that grows is crowded and rough. Energies are electronic, with no zero-point energy unless they say so. The slab is Ni72Si36, with its lowest 48 atoms held, in a cell of 1.57 nm² by 25 Å, with a dipole correction. Its k-mesh is 2×2 shifted for structures and 2×2 shifted for energies, which are extrapolated from a Gaussian smearing of 0.2 eV. Each energy had a search for lower electronic states. rev-vdW-DF2's also tested for a magnet, and the other methods have spin only where it found one. Wavenumbers are with the slab held still, so by the reduced mass the stretch of a bond to one of its atoms is too low, by up to about half where that atom is much the lighter. Reactants and products are each at their lowest found, and apart, from runs that aren't among those timed here. For a metal complex that any cycle doses, a whole silane, H2, O2, O3 and N2O, that is only among the forms in which it lands from the gas. Free molecules and solids were relaxed in rev-vdW-DF2 too, in cells and meshes of their own, and each method has one cutoff for them and the slab. Atoms count as bonded within 1.22 times the sum of their covalent radii plus 0.1 Å, and hollows of different stacking aren't told apart.", "search": "The learned potential PET-MAD began 32 scans, and refined the lowest, which it also tried at 24 other places. Another learned potential climbed from 32 copies of the lowest tops. DFT tried 3 of the lowest paths, and a lower one may exist. Moves between sites and conformers are taken to be faster than the step. One calculator jumped between all these structures, which is the likely cause of any warning on its trajectory's energy.", "known_errors": ["Against 15 barriers of small molecules on Ru, Rh, Ir and NiAl, derived from measurements (three are those of functionals that match molecular beams, one of them RPBE), the mean absolute error was 0.41 eV (46% of the mean size) in rev-vdW-DF2, 0.50 (55%) in r²SCAN+rVV10, 0.35 (39%) in optB88-vdW and 0.16 (18%) in RPBE. On average rev-vdW-DF2 put the 7 from the gas 0.56 eV (77%) too low, the 5 splittings on the surface 0.29 eV (31%) too low and the 3 recombinations 0.28 eV (22%) too high. In rev-vdW-DF2, 29 differences between them of over 0.2 eV (0.87 on average) were 58% off, and 86% had the right sign. So rev-vdW-DF2 missed our pass mark (0.2 eV and 25%, with differences under 50% off and 85% right in sign). RPBE met it. Trends between faces are barely tested. No measured case had a halogen, a precursor or a large ligand, or was on Mo or a silicide.", "In all 26 whole reactions that were checked against tabulated enthalpies (of metal halides, carbonyls and RuO₄), all four methods put the way from the gaseous precursor to the film too far uphill, by a mean 1.6 to 1.9 eV a molecule (47% to 57% of the mean size). Their spread doesn't show this error, and how it's shared among the steps is unknown.", "A random 162 steps were searched again on PET-MAD alone, about three times as hard and from another seed. In rev-vdW-DF2 its top was over 0.1 eV lower (about 14% of a typical barrier) in 24, and that much higher in 11. Only 10 of the lower ones were converged saddles that lead to the products, and those were at most 0.5 eV lower.", "As a test of the program alone, VASP made r²SCAN+rVV10 single points on the same structures for 1099 steps of smaller fragments without spin. Its barriers differed from our DFT code's by a mean 0.004 eV (0.6% of their mean size), and by at most 0.03."], "outcome": "The top is a saddle that was converged on DFT's forces, with a negative curvature along its mode. DFT relaxations from its two sides gave the structures before and after it. Those could stop at 0.05 eV/Å, so either may be a shelf and no true minimum. It's the highest point of a path of several stages, not all of which DFT followed.", "top_above_the_reactants_eV": {"rev-vdW-DF2": 0.43, "r²SCAN+rVV10": 0.63, "optB88-vdW": 0.52, "RPBE": 0.52, "range": "0.20 eV, 38% of their mean size (0.20 eV without RPBE)"}, "top_above_the_free_molecule_eV": {"rev-vdW-DF2": -2.22, "r²SCAN+rVV10": -2.41, "optB88-vdW": -2.29, "RPBE": 0.14, "range": "2.55 eV, 144% of their mean size (0.19 eV without RPBE)", "signs": "differ, but only by RPBE's"}, "reaction_energy_eV": {"rev-vdW-DF2": -1.8, "r²SCAN+rVV10": -1.67, "optB88-vdW": -1.76, "RPBE": -1.87, "range": "0.20 eV, 11% of their mean size (0.13 eV without RPBE)", "signs": "agree"}, "rates": {"about": "By transition-state theory, at kT/h over the highest in free energy of the top and the two sides, with no tunnelling, diffusion or count of equivalent paths. Where two fragments meet, a constant is per site, and is to be multiplied by both coverages. The adsorbate's atoms vibrate harmonically on a rigid slab, with imaginary modes and those under 50 cm⁻¹ raised to that, which understates the entropy of what is loosely bound.", "°C": [200, 300, 400], "forward": {"rev-vdW-DF2_zero_point_change_to_the_top_eV": -0.07, "rev-vdW-DF2_prefactor_over_the_top_at_300_°C_per_s": "1.8e+13", "log10_rate_constant_per_s": {"rev-vdW-DF2": [9.4, 10.1, 10.6], "r²SCAN+rVV10": [7.2, 8.3, 9.1], "optB88-vdW": [8.4, 9.3, 10.0], "RPBE": [8.4, 9.3, 10.0], "range": [2.2, 1.8, 1.5], "range_without_RPBE": [2.2, 1.8, 1.5]}}, "backward": {"rev-vdW-DF2_zero_point_change_to_the_top_eV": -0.08, "rev-vdW-DF2_prefactor_over_the_top_at_300_°C_per_s": "2.7e+13", "log10_rate_constant_per_s": {"rev-vdW-DF2": [-9.5, -5.5, -2.6], "r²SCAN+rVV10": [-10.3, -6.1, -3.2], "optB88-vdW": [-10.0, -5.8, -2.9], "RPBE": [-11.2, -6.8, -3.8], "range": [1.7, 1.3, 1.2], "range_without_RPBE": [0.8, 0.6, 0.6]}}, "from_the_gas": {"about": "Of an ideal gas that is trapped at every collision, and then either leaves or takes this step, on 15 sites a nm².", "collisions_per_site_and_s_at_10_Pa": [5000.0, 4500.0, 4200.0], "log10_chance_per_collision": {"rev-vdW-DF2": [0.0, 0.0, 0.0], "r²SCAN+rVV10": [0.0, 0.0, 0.0], "optB88-vdW": [0.0, 0.0, 0.0], "RPBE": [-7.0, -6.6, -6.3], "range": [7.0, 6.6, 6.3], "range_without_RPBE": [0.0, 0.0, 0.0]}}}, "in_rev-vdW-DF2": {"apart": {"Ni(dmap)2*": "Ni to 2 Ni; O to 1 Ni (×2)", "Ni(dmap)*": "Ni to 3 Ni and 3 Si; O to 1 Ni and 1 Si", "dmap*": "O to 1 Ni and 1 Si; N to 1 Ni"}, "along_the_path": {"before": {"eV_against_the_top_on_the_structures_mesh": -0.31, "parting_Ni1–O27_Å": 2.08, "bonded": "Ni to 4 Ni and 1 Si; O to 1 Ni (×2); N to 1 Si"}, "top": {"eV_against_the_top_on_the_structures_mesh": 0.0, "parting_Ni1–O27_Å": 3.12, "bonded": "Ni to 4 Ni and 1 Si; O to 1 Ni (×2)"}, "after": {"eV_against_the_top_on_the_structures_mesh": -0.2, "parting_Ni1–O27_Å": 3.24, "bonded": "Ni to 4 Ni and 1 Si; O to 1 Ni; O to 1 Ni and 1 Si"}}, "at_the_top": {"bonds_to_the_slab_Å": {"Ni1–Si(s)": [2.19], "Ni1–Ni(s)": [2.56, 2.59, 2.6, 2.63], "O8–Ni(s)": [1.92], "O27–Ni(s)": [1.9]}, "own_bonds_Å": {"C2–C6": 1.52, "Ni1–O8": 1.92, "C6–O8": 1.43, "C6–C9": 1.53, "Ni1–N12": 2.07, "C9–N12": 1.49, "N12–C13": 1.48, "N12–C17": 1.48, "C21–C25": 1.53, "C25–O27": 1.41, "C25–C28": 1.53, "C28–N31": 1.48, "N31–C32": 1.47, "N31–C36": 1.47}, "bader_charge_e": -0.69, "bader_charges_e": {"Ni1": 0.26, "C2": 0.02, "C6": 0.51, "O8": -1.02, "C9": 0.29, "N12": -0.94, "C13": 0.29, "C17": 0.3, "C21": 0.01, "C25": 0.56, "O27": -1.07, "C28": 0.28, "N31": -0.98, "C32": 0.29, "C36": 0.29}, "work_function_eV": {"clean": 4.96, "with_it": 3.63}, "d_band_centre_of_the_bonded_atoms_when_clean_eV": -1.49, "largest_move_of_a_slab_atom_Å": 0.59, "wavenumbers_cm-1": "34i 45 57 62 68 87 95 99 105 133 147 148 171 179 189 194 207 237 242 251 255 265 279 292 296 316 318 344 362 365 410 424 465 469 478 492 533 549 560 794 820 844 850 871 896 913 919 981 992 1002 1016 1039 1050 1052 1063 1074 1084 1107 1112 1146 1154 1165 1172 1223 1226 1250 1262 1267 1284 1302 1314 1325 1345 1352 1355 1376 1380 1387 1402 1407 1413 1418 1419 1421 1425 1429 1430 1438 1439 1440 1443 1447 1450 2684 2788 2868 2868 2875 2877 2880 2882 2895 2927 2940 2966 2975 2981 2990 2992 2999 3007 3018 3027 3033 3035 3047 3052", "structure_Å": "Ni1 0.00 0.00 0.94; C2 -2.92 -0.11 3.85; H3 -2.69 -1.12 4.22; H4 -3.85 -0.15 3.27; H5 -3.07 0.56 4.71; C6 -1.79 0.40 2.97; H7 -2.04 1.42 2.61; O8 -1.62 -0.48 1.85; C9 -0.44 0.42 3.67; H10 -0.44 1.07 4.56; H11 -0.22 -0.61 4.00; N12 0.64 0.83 2.73; C13 0.70 2.30 2.64; H14 0.95 2.74 3.62; H15 1.46 2.59 1.90; H16 -0.27 2.70 2.30; C17 1.95 0.32 3.17; H18 2.19 0.70 4.19; H19 2.72 0.67 2.47; H20 1.95 -0.77 3.16; C21 3.14 -3.94 2.88; H22 3.58 -4.51 2.01; H23 3.22 -4.59 3.75; H24 3.77 -3.05 3.03; C25 1.70 -3.53 2.57; H26 1.29 -3.06 3.49; O27 1.68 -2.55 1.57; C28 0.90 -4.82 2.32; H29 1.41 -5.44 1.57; H30 0.92 -5.38 3.28; N31 -0.52 -4.70 1.90; C32 -1.24 -3.58 2.52; H33 -0.79 -2.62 2.24; H34 -1.25 -3.69 3.62; H35 -2.28 -3.58 2.15; C36 -1.20 -5.96 2.23; H37 -2.22 -5.95 1.83; H38 -0.65 -6.81 1.81; H39 -1.24 -6.08 3.34; Si(s) -0.23 -0.45 -1.19; Ni(s) -1.10 1.64 -0.68; Ni(s) 2.01 -0.32 -0.66; Ni(s) 0.60 -2.38 0.01; Ni(s) -2.40 -0.48 0.10"}}, "notes": ["Ni(dmap)2* is taken as it lands from the gas, with no full bond from its Ni to the slab. A form with one may be much lower, and may be the one in which it lands on another face.", "Whatever has over nine atoms other than H is in a wider cell than the rest. Each energy is taken against its own cell's clean slab."], "run_times": ["a search for a fragment's poses with the learned potential PET-MAD (147 atoms): 1,994 s on 16 vCPUs (AMD EPYC).", "a search for a step's saddles with the learned potential PET-MAD (147 atoms): 3,511 s on 16 vCPUs (AMD EPYC).", "rev-vdW-DF2 search for a saddle and its ends in our DFT code, with the learned potential PET-MAD choosing the steps (147 atoms): 2,507 s on 16 vCPUs (AMD EPYC).", "rev-vdW-DF2 relaxation of a slab in our DFT code (108 atoms): 70 s on 16 vCPUs (AMD EPYC).", "rev-vdW-DF2 single point on a slab in our DFT code, with a search for lower electronic states, 3 runs (108 to 147 atoms): 65 to 807 s each on 16 vCPUs (AMD EPYC, Intel Xeon).", "r²SCAN+rVV10 single point on a slab in our DFT code, with a search for lower electronic states, 2 runs (108 to 147 atoms): 272 to 811 s each on 16 vCPUs (AMD EPYC, Intel Xeon).", "optB88-vdW single point on a slab in our DFT code, with a search for lower electronic states, 2 runs (108 to 147 atoms): 76 to 90 s each on 16 vCPUs (AMD EPYC, Intel Xeon).", "RPBE single point on a slab in our DFT code, with a search for lower electronic states, 2 runs (108 to 147 atoms): 70 s each on 16 vCPUs (AMD EPYC).", "searches for saddles and their ends with a learned potential, and not DFT (147 atoms): 39 s on one shared H100.", "rev-vdW-DF2 force constants of an adsorbate by finite differences in our DFT code, 7 runs (147 atoms): 902 to 3,929 s each on 16 vCPUs (AMD EPYC, Intel Xeon)."]}